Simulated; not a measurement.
{"material": "amorphous Zn₆₇W₂₀Ge₁₃ oxide", "nominal_atomic_percent": {"Ge": 5.14, "O": 60.47, "W": 7.91, "Zn": 26.48}, "how_its_cells_were_made": "The learned potential PET-MAD-S 1.6 cooled 6 melts of about 100 atoms (starting temperature 2500 to 4200 K) at 55 to 93 K/ps, with its pressure corrected to DFT's, to 45% of their starting temperature, and then to 300 K in a few ps. VASP, in r²SCAN+rVV10 without spin, then relaxed each glass's atoms and volume at 0 K. Springs kept the hot anions from pairing. So fast a quench leaves more disorder than a real glass has, and the composition may really crystallise or unmix.", "cell": "Number 4 of 6. One cell's values scatter about the glass's.", "atoms_in_the_cell": {"Ge": 5, "O": 61, "W": 8, "Zn": 27}, "structure": {"method": "A learned potential's quench, last relaxed in r²SCAN+rVV10 by our DFT code.", "cubic_cell_side_angstrom": 11.073, "positions_angstrom": {"Ge": [[1.78, 0.6, 7.09], [5.51, 4.33, 5.97], [6.21, 2.14, 9.71], [0.41, 6.43, 4.85], [3.81, 6.97, 9.07]], "O": [[10.23, 5.68, 5.77], [5.25, 4.94, 4.36], [7.79, 8.75, 2.09], [0.35, 1.27, 10.88], [5.97, 7.52, 5.37], [10.44, 3.9, 9.9], [0.14, 6.89, 3.16], [9.68, 10.01, 7.07], [0.2, 9.52, 1.06], [6.6, 1.08, 11.05], [6.95, 9.84, 7.33], [8.0, 8.77, 10.52], [0.68, 9.39, 9.52], [1.94, 9.94, 7.13], [3.14, 8.33, 10.0], [5.8, 7.32, 0.22], [2.77, 9.55, 1.1], [0.89, 1.03, 2.62], [6.88, 5.01, 6.85], [6.6, 6.61, 2.61], [1.13, 7.09, 0.29], [8.47, 1.26, 6.41], [3.82, 5.57, 10.11], [10.93, 4.06, 3.64], [8.52, 7.44, 6.94], [2.04, 9.31, 3.59], [8.77, 0.3, 1.39], [5.46, 7.02, 8.46], [2.03, 5.79, 4.92], [10.17, 3.05, 1.35], [6.7, 0.97, 3.22], [4.14, 0.39, 2.78], [2.62, 7.06, 7.77], [7.0, 3.72, 9.86], [0.45, 8.0, 5.79], [0.49, 1.25, 8.09], [7.17, 9.8, 4.34], [3.16, 6.52, 2.3], [8.94, 0.25, 9.3], [4.14, 4.44, 7.07], [8.34, 4.02, 4.55], [1.43, 4.1, 1.34], [9.47, 1.64, 3.77], [1.6, 3.77, 7.23], [8.54, 6.15, 0.64], [1.33, 1.12, 5.47], [6.56, 1.18, 8.29], [10.86, 6.6, 8.27], [4.67, 4.32, 1.58], [3.28, 1.47, 7.32], [9.35, 4.0, 7.46], [5.21, 9.04, 3.15], [4.88, 11.01, 5.43], [2.91, 3.19, 3.94], [6.04, 2.66, 5.89], [8.31, 5.89, 9.03], [7.8, 3.59, 2.04], [2.03, 3.23, 10.15], [4.53, 2.57, 9.71], [8.56, 7.57, 4.37], [10.14, 9.93, 4.03]], "W": [[6.89, 7.9, 3.91], [9.4, 5.96, 7.52], [0.44, 3.1, 0.03], [5.47, 10.85, 3.78], [1.59, 8.75, 11.02], [7.49, 7.6, 0.7], [9.33, 3.33, 3.26], [8.28, 11.01, 7.58]], "Zn": [[6.4, 5.28, 8.73], [0.16, 8.8, 2.89], [1.37, 2.9, 2.94], [3.15, 3.16, 8.41], [2.5, 5.47, 6.75], [7.95, 3.18, 6.35], [1.91, 9.3, 5.39], [5.19, 1.22, 6.86], [2.25, 2.96, 5.62], [9.62, 8.71, 5.6], [2.36, 10.95, 2.47], [7.39, 1.78, 1.56], [8.51, 10.52, 3.11], [4.44, 6.13, 0.87], [11.01, 0.53, 4.37], [6.26, 4.58, 2.72], [10.99, 3.15, 7.86], [3.77, 3.69, 0.04], [1.3, 5.96, 1.9], [7.92, 10.67, 10.86], [10.66, 0.33, 1.37], [8.63, 4.6, 10.51], [3.51, 4.95, 3.48], [0.99, 8.19, 7.86], [6.6, 7.92, 7.18], [10.89, 0.04, 9.4], [3.48, 8.34, 2.67]]}}, "density": {"method": "The volume that VASP's r²SCAN+rVV10 gave after the learned potential's quench.", "known_error": "It was 4% from the measured density (root mean square) in 45 oxide glasses and dense films.", "g_per_cm3": 5.6}, "thermal_conductivity": {"method": "Calculated by the harmonic theory of Allen and Feldman, in r²SCAN+rVV10 without spin, by our plane-wave PAW DFT code. That relaxed the cell's atoms again at its volume, to 0.003 eV/Å, and found its force constants by perturbation theory, at 500 eV and Γ. They were interpolated to 4×4×4 wavevectors, with the long-ranged forces of the Born charges. A mode's diffusivity sums its couplings to the others by the heat flux, and we gave that sum's delta function a Gaussian's standard deviation of 0.96 meV, which is four spacings of the lower half of the modes. The modes have Bose–Einstein statistics, and the structure is frozen at every temperature. Anharmonicity, the long free paths of sound waves, any electrons' heat and a film's interfaces are left out.", "known_error": "It usually reads low, and it failed its check on films. For about 55 bulk oxide glasses at room temperature, it gave a median 0.8 of the measured value, and 0.65 to 1.1 for eight in ten. About a quarter of those were measured as diffusivities, which we multiplied by our own heat capacities. For 19 oxide and nitride films the median was 0.8 too, but that range was 0.5 to 1.6, and it predicted the changes between one laboratory's films no better than assuming none. In–Zn and In–Ga–Zn oxides read 0.45 to 0.75, and no oxide of Hf or Zr could be checked. Other temperatures are nearly unchecked, and the cold values can be much lower still, as Si₃N₄'s was at 100 K.", "at_300_k_w_per_m_k": 0.58, "along_x_y_and_z_at_300_k_w_per_m_k": [0.569, 0.569, 0.601], "by_temperature_w_per_m_k": {"100 K": 0.363, "150 K": 0.452, "200 K": 0.51, "250 K": 0.55, "300 K": 0.58, "400 K": 0.617, "500 K": 0.639, "600 K": 0.652}}, "dielectric_response": {"method": "Perturbation theory in r²SCAN+rVV10 by our DFT code, on a shifted 2×2×2 mesh, with the ions' part from the harmonic modes at Γ. One soft mode can dominate that part in a cell.", "known_error": "These weren't themselves checked against measurements. In 356 oxide cells both constants were a median 2% above those of a method in VASP, whose static constant erred by about 25% against measured oxides. That one was 1.6 to 1.8 times too high for five of nine films with much La or Zr, and only 0.4 to 0.6 of the four highest measured constants, those of Nb₂O₅, SrTa₂O₆, LaLuO₃ and a bismuth borate.", "electronic_dielectric_constant": 3.67, "static_dielectric_constant": 13.1, "mean_born_charges_e": {"Ge": 3.45, "O": -1.93, "W": 5.16, "Zn": 2.19}}, "run_times": ["r²SCAN+rVV10 relaxation, perturbation theory with a field and Allen–Feldman sums in our DFT code (101 atoms): 580 s on 16 vCPUs (AMD EPYC)."]}